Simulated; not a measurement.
{"formula": "S2I2O11", "space_group": "P2_1/c", "property": "point defect", "of": {"defect": "interstitial O"}, "method": {"name": "HSE06 supercell at one k-point, with the atoms held where r²SCAN+rVV10 left them after a search in PBEsol, and corrected for its size", "program": "VASP 6.6.1, with our DFT code for the band gap and the permittivities, and pydefect 0.10.1 for the correction"}, "notes": ["Charges from +4 to −2 were calculated, in a supercell of 120 atoms whose images lie 12.1 Å apart. There, at one mean-value k-point, away from Γ, VASP relaxed 29 defect structures with PBEsol, and then, with r²SCAN+rVV10, the best at each charge that the defect held. A relaxation stops, often at its first step in the second functional, once it is predicted to gain under 4 meV more in the first or 8 meV in the second, and that gain is counted. One that runs out of steps may have up to 50 meV left. The size correction (after Kumagai and Oba) uses a static permittivity of 4.0 to 19.0 by axis.", "Each charge's spin was chosen at a k-point that splits degenerate levels, and in PBEsol unless another came close there, so a higher one may be the true one. Only its likeliest places were calculated, so a lower one may have been missed. Only the nearest neighbours are listed, so longer bonds may be left out.", "The remaining notes are on the crystal's structure and ground state.", "The gap in r²SCAN+rVV10 is typically 20 to 30% too narrow, by our tests."], "caution": "Some of these results are doubtful; see the notes after them.", "values": {"host_band_gap_eV": 4.33, "stable_charges": null, "transition_levels": [{"charges": "+3/+2", "above_valence_band_eV": 0.23, "below_conduction_band_eV": 4.1}, {"charges": "+2/+1", "above_valence_band_eV": 1.73, "below_conduction_band_eV": 2.6}, {"charges": "+1/-2", "above_valence_band_eV": null, "below_conduction_band_eV": null}]}, "structure": {"cell": {"a": 9.13, "b": 10.251, "c": 8.742, "beta": 94.48}, "sites": [["S", "4e", 0.1884, 0.1471, 0.2199], ["S", "4e", 0.3051, 0.0948, 0.7215], ["I", "4e", 0.111, 0.6686, 0.8827], ["I", "4e", 0.4187, 0.7149, 0.3822], ["O", "4e", 0.0781, 0.6669, 0.6832], ["O", "4e", 0.0838, 0.1984, 0.096], ["O", "4e", 0.1185, 0.0812, 0.3407], ["O", "4e", 0.1759, 0.027, 0.662], ["O", "4e", 0.2086, 0.6648, 0.4011], ["O", "4e", 0.2525, 0.2227, 0.8121], ["O", "4e", 0.3103, 0.0846, 0.1575], ["O", "4e", 0.3243, 0.6181, 0.8933], ["O", "4e", 0.3878, 0.1464, 0.5947], ["O", "4e", 0.3979, 0.0325, 0.8418], ["O", "4e", 0.4181, 0.7102, 0.1812]], "relaxed_in": "r²SCAN+rVV10", "starting_structure": "a calculated one from the Materials Project"}, "ground_state": {"method": "r²SCAN+rVV10", "program": "our DFT code", "energy_above_hull_meV_per_atom": 0, "magnetic_order": "none"}, "notes_on_the_results": {"notes": ["VASP then ran HSE06 on seven of the defect's structures and on the perfect cell, with the atoms held. Those are the states that were stable in r²SCAN or might become so, and the hybrid hasn't tested any other charge. The valence-band top is the perfect cell's highest level, moved by r²SCAN's step from its k-point to the true top, and the gap of 4.3 eV is HSE06's by our DFT code. These values leave out spin–orbit coupling, which narrows the ground state's gap by 0.06 eV.", "The study in r²SCAN has these doubts. The closed shell at a charge of 0 came out unstable beside a stable open one, from whose structure it wasn't started. So a lower form or spin of it may have been missed, and its energy and levels aren't settled. That charge may be the lowest in mid-gap, so the energy there isn't settled. The hybrid ran only on its structures, so a level beside a charge of 0 isn't settled here either.", "As the Fermi level rises through the gap, the defect's charge seems to go from +3 to +2, then +1, then −2. (+3/+2) lies 0.23 eV above the valence-band top and 4.10 eV below the conduction-band bottom. (+2/+1) lies 1.73 eV above the valence-band top and 2.60 eV below the conduction-band bottom. (+1/−2) isn't settled, and came out 2.06 eV above the valence-band top and 2.28 eV below the conduction-band bottom. It takes more than one electron at once (negative U), and there the charge 0 lies 0.42 eV higher and −1 lies 0.08 eV higher.", "Counting from the valence-band top, the study from r²SCAN+rVV10's energies, in the same gap, has (+3/+2) at 0.56 eV; (+2/+1) at 1.55 eV; (+1/−1) at 2.13 eV; (−1/−2) at 2.15 eV. Not all of that study's levels are settled.", "At a charge of −2, it has 1 S at 1.41 Å, and one S atom has moved 1.1 Å towards it. At a charge of +1, with one unpaired electron and 78% of the atoms' spin on two O, it has 1 O at 1.24 Å, and one I atom has moved 0.8 Å away from it. At a charge of +2, with two unpaired electrons and 97% of the atoms' spin on two O, it has 1 O at 1.22 Å, and one I atom has moved 1.6 Å away from it. At a charge of +3, with one unpaired electron and 94% of the atoms' spin on three O, it has 1 O at 1.19 Å, and one I atom has moved 1.7 Å away from it.", "At a charge of +1, HSE06 leaves a force of 1.6 eV/Å, net of any in the perfect cell, on an atom, so that state might gain up to some tenths of an eV by relaxing.", "That near the valence-band top, and at so high a charge, (+3/+2) may not lie in the gap at all, given the error of the correction for the cell's size.", "In the study in r²SCAN, the last hole at a charge of +3 is bound hardly more deeply, if at all, than one that traps itself in the perfect crystal, which gains 0.92 eV with its self-interaction avoided. So it may belong or pass to the host, and that charge may not be stable. HSE06 often makes so wide a gap too narrow, by a few tenths of an eV or, in the widest, by over 2 eV, so levels may lie further from one edge or both than is given, and one just inside the true gap may be missed."], "on_the_method": {"known_error": "This sort of defect wasn't checked systematically, but donors' levels deeper than 0.1 eV were 0.3 eV from measured ones on average, and anion vacancies' 0.5 eV."}}, "run_times": {"this_property": ["Our DFT code, r²SCAN single point, 2 runs (60 atoms): 17 s (16 k-points) and 23 s (54 k-points) on 16 vCPUs (AMD EPYC).", "Our DFT code, r²SCAN single point with band energies (60 atoms, 16 k-points, bands at 60 k-points): 52 s on 16 vCPUs (AMD EPYC).", "Our DFT code, r²SCAN single point with band energies (60 atoms, 16 k-points, bands at 15 k-points): 1.8 min on 4 vCPUs (Intel Xeon Platinum 8259CL).", "Our DFT code, HSE06 single point with band energies (60 atoms, 8 k-points, bands at 2 k-points): 4.2 min on 32 vCPUs (Intel Xeon).", "Our DFT code, r²SCAN single point with band energies (60 atoms, 36 k-points, bands at 4 k-points): 46 s on 16 vCPUs (Intel Xeon).", "Our DFT code, r²SCAN DFPT Γ-point phonons, permittivity and Born charges with their ground state (60 atoms, 16 k-points, further k-points of its own for the field's response): 11 s on one H100 GPU.", "pydefect, finite-size charge corrections, 39 runs: 1 to 4 s each on 4 vCPUs, summing to 94 s.", "Its runs, timed or not, include those on the perfect crystal, and the semilocal search for the defect's structures."]}}